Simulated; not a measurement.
{"formula": "Ca2RhGe2", "space_group": "P4/mbm", "property": "optical response and colour of a metal", "method": {"name": "r²SCAN", "program": "dft", "known_error": "In our tests on 21 metals, its reflectance near 633 nm missed the measured one by 4 percentage points in the median, but by 19 to 28 in copper, TiN and AuAl₂, and in an earlier test by 38 in VN."}, "notes": ["The spectrum is that of independent particles, without local fields or spin–orbit coupling. The free electrons' damping isn't calculated, but taken as 0.1 eV. The transitions between bands are smeared by 0.1 eV, and their lifetimes, which would smooth peaks and dips, are left out.", "A reflectance is a flat surface's at normal incidence, and the colour is that of its mirror reflection in daylight. They and ε are means over polarisations. The film is free-standing and has that mean ε, and the sunlight is AM1.5G. The sphere is far smaller than the wavelength, and a value for a range is a mean over photon energy.", "The lowest plasmon is taken as the first energy at which ε₁ rises through zero with an ε₂ under 2, or under 5 if that zero is sharp. The strongest peak of energy loss can lie far higher. Over 8 eV ε₁ often grazes zero, so the plasmon can be many eV wide, and another zero could have counted. Its energy hasn't been tested against measurement."], "caution": "The crystal's structure or ground state is in some doubt; see the notes after the results.", "structure": {"cell": {"a": 6.716, "c": 4.555}, "sites": [["Ca", "4g", 0.1754, 0.6754, 0], ["Rh", "2b", 0, 0, 0.5], ["Ge", "4h", 0.3651, 0.8651, 0.5]], "relaxed_in": "r²SCAN", "starting_structure": "a calculated one from the Alexandria database"}, "values": {"unscreened_plasma_energy_of_free_electrons_eV": 2.68, "least_unscreened_plasma_energy_over_polarisations_eV": 2.56, "polarisation_of_plasmon_and_onset": "none, as they are those of the mean ε", "lowest_plasmon_eV": 14.54, "interband_onset_eV": null, "reflectance_percent": {"450 nm": 53, "550 nm": 50, "633 nm": 50, "650 nm": 50}, "permittivity_at_633_nm": {"ε1": 6.3, "ε2": 20}, "interband_ε2": {"0.5 eV": 12, "0.75 eV": 17, "1 eV": 20, "1.25 eV": 16, "1.5 eV": 15, "2 eV": 20, "3 eV": 8.6, "5 eV": 7.3}, "colour_CIELAB": {"L*": 76, "a*": 0, "b*": -2, "C*": 2}, "sunlight_absorbed_by_an_opaque_piece_percent": 52, "daylight_through_a_10_nm_film_percent": 23, "width_of_hyperbolic_range_eV": 0.0, "absorption_of_a_small_sphere_in_water_um2_per_um3": {"400 to 700 nm": 16, "700 to 1350 nm": 4.1}, "mean_interband_ε2_from_800_to_2500_nm": 17}, "ground_state": {"method": "r²SCAN", "program": "dft", "energy_above_hull_meV_per_atom": 92, "magnetic_order": "none"}, "notes_on_the_results": {"notes": ["The free electrons' plasma energy is 2.68 eV (2.7 across c and 2.6 along c). The mean ε₁ first rises through zero at 0.49 eV, but with an ε₂ of 18 that is too damped to count as a plasmon. The lowest zero that is sharp, or has little loss, is the plasmon at 14.54 eV.", "Up to 8 eV, the mean ε₂ of the transitions between bands has local peaks of 20 at 1.0 eV, 21 at 1.9 eV and 9.0 at 4.3 eV. It is already over 1 at 0.3 eV, the lowest energy that is looked at, so no onset is given. A clear window, in which it stays under 1 just above the plasmon, is looked for only where the plasmon lies under 5 eV.", "At 633 nm, depending on the polarisation, it reflects 48% across c and 54% along c, a contrast of 6 points.", "Between 0.5 and 5 eV, a small sphere of it in water absorbs with its most prominent peak at 3.48 eV, where its cross-section for each volume is 40 μm² per μm³ and ε is −1.8 + 6.7i for the polarisation that absorbs most. By 5 eV that cross-section has risen further, to 60. The sphere's plasmon needs ε₁ near −3.5 and a small ε₂.", "From 4.35 eV to 6.43 eV, ε₁ is negative for one polarisation and positive for another, and that is the widest of several such stretches. But to count as hyperbolic it has to be larger in size than ε₂ in both, and no such range is 0.05 eV wide. Within that stretch it comes nearest at 6.04 eV, where ε is −1.1 + 5.8i across c and 2.6 + 7.2i along c.", "The remaining notes are on the crystal's structure and ground state.", "Another structure of this formula, one from OQMD in space group C2/m, lies 83 meV per atom below the crystal."]}, "run_times": {"this_property": ["r²SCAN single point with independent-particle optics (10 atoms, 300 k-points, 150-point k-mesh for the optics, 155 bands, k·p interpolation between the k-points): 80 s on 4 vCPUs (Intel Xeon)."]}}